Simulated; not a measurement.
{"series": "A free film of Hf0.5Zr0.5O2 with faces that come from the fluorite cube's {100}, 6 layers of cations thick, at its crystal's own lattice, with 3 × (H2O taken up) on each face of the cell", "what_changes": "the phase and its face", "about": "These values are gathered from the members' own records, and the series may have further members that aren't given here. A pair of members is compared in the methods that have both. The methods disagree on it if two put it in opposite orders, each by more than any stated margin, and it's otherwise too close to tell if one is within that margin. Signs are counted likewise. A percentage is null where the mean size is within the margin. Agreement between methods doesn't show that they're right.", "quantities": [{"quantity": "the mean surface energy of its two faces, against free H2O at 0 K, in J/m²", "methods_and_checks": ["Single points, in VASP unless another code is named, on r²SCAN+rVV10 structures that the learned potential PET-MAD searched, at 0 K with static nuclei. One-shot HSE06 is HSE06's energy and levels on r²SCAN+rVV10's orbitals, without self-consistency. r²SCAN+rVV10's adsorption energies of water, with no vibrations, against 10 heats measured on oxides' powders: 39% off on average (our mark is 25%), and 10 are too large in size; the changes between them are 59% off (mark 50%), and 26 of 33 go the right way. This missed our marks. r²SCAN+rVV10's adsorption energies of water and ammonia, with no vibrations, against 6 from thermal desorption off single faces of TiO2 and MgO: 24% off on average (our mark is 25%), and 5 are too large in size; the changes between them are 40% off (mark 50%), and 6 of 6 go the right way. This met our marks. r²SCAN+rVV10's surface energies with water, against 7 measured on powders: 62% off on average (our mark is 25%), and 0 are too large in size; the changes between them are 92% off (mark 50%), and 13 of 17 go the right way. This missed our marks. A search with twice the effort, from another seed, found a lower form, by over 0.02 J/m², in 3 of 34 films with an ending or moved ions that keep their phase. The largest gain was 0.09 J/m², or 8% of their mean surface energy. The records give the forms so found, but a film with no such start may have missed as much."], "members": [{"member": "antipolar orthorhombic (Pbca), (100)", "note": "The bare film that its change counts from is only metastable, 0.36 J/m² over one that has left the phase, in r²SCAN+rVV10. Some of its molecules are on no cation, and its levels depend on how those are turned, so they aren't compared.", "r²SCAN+rVV10": -0.508, "r²SCAN": -0.487, "PBEsol": -0.55, "LDA": -1.02, "one-shot HSE06": -0.305, "HSE06": -0.315}, {"member": "monoclinic (P2₁/c), (001)", "note": "Some of its molecules are on no cation, and its levels depend on how those are turned, so they aren't compared.", "r²SCAN+rVV10": -0.529, "r²SCAN": -0.476, "PBEsol": -0.556, "LDA": -1.088, "one-shot HSE06": -0.243, "HSE06": -0.252}, {"member": "monoclinic (P2₁/c), (010)", "note": "Some of its molecules are on no cation, and its levels depend on how those are turned, so they aren't compared.", "r²SCAN+rVV10": -0.598, "r²SCAN": -0.575, "PBEsol": -0.621, "LDA": -1.095, "one-shot HSE06": -0.394, "HSE06": -0.402}, {"member": "monoclinic (P2₁/c), (100)", "note": "It lies on another cut of the crystal than the one that breaks the fewest bonds, on which it ended higher or left its phase. Like films may lie on either cut, and a difference between them can be mainly due to that. The bare film that its change counts from lies on another cut of the crystal, so that change includes rearranging the film from one cut to the other. Some of its molecules are on no cation, and its levels depend on how those are turned, so they aren't compared.", "r²SCAN+rVV10": -0.506, "r²SCAN": -0.492, "PBEsol": -0.518, "LDA": -0.968, "one-shot HSE06": -0.314, "HSE06": -0.322}, {"member": "polar orthorhombic (Pca2₁), (001)", "note": "It has left its phase, as it was cut, and its middle fits the monoclinic (P2₁/c) crystal. Some of its molecules are on no cation, and its levels depend on how those are turned, so they aren't compared."}, {"member": "polar orthorhombic (Pca2₁), (010)", "note": "The bare film that its change counts from is only metastable, 0.40 J/m² over one that has left the phase, in r²SCAN+rVV10. Some of its molecules are on no cation, and its levels depend on how those are turned, so they aren't compared.", "r²SCAN+rVV10": -0.547, "r²SCAN": -0.518, "PBEsol": -0.577, "LDA": -1.046, "one-shot HSE06": -0.329, "HSE06": -0.338}, {"member": "polar orthorhombic (Pca2₁), (100)", "note": "The bare film that its change counts from is only metastable, 0.04 J/m² over one that has left the phase, in r²SCAN+rVV10. Some of its molecules are on no cation, and its levels depend on how those are turned, so they aren't compared.", "r²SCAN+rVV10": -0.533, "r²SCAN": -0.507, "PBEsol": -0.573, "LDA": -1.06, "one-shot HSE06": -0.307, "HSE06": -0.316}, {"member": "tetragonal (P4₂/nmc), (001)", "note": "A film that we count as having left this phase is 0.41 J/m² lower in r²SCAN+rVV10. Any faces with which it leaves its phase are passed over, so its faces needn't be those that it has at other thicknesses. The bare film that its change counts from is only metastable, 0.13 J/m² over one that has left the phase, in r²SCAN+rVV10. Some of its molecules are on no cation, and its levels depend on how those are turned, so they aren't compared.", "r²SCAN+rVV10": -0.324, "r²SCAN": -0.288, "PBEsol": -0.432, "LDA": -0.952, "one-shot HSE06": -0.057, "HSE06": -0.067}, {"member": "tetragonal (P4₂/nmc), (110)", "note": "The bare film that its change counts from is only metastable, 0.64 J/m² over one that has left the phase, in r²SCAN+rVV10. Some of its molecules are on no cation, and its levels depend on how those are turned, so they aren't compared.", "r²SCAN+rVV10": -0.631, "r²SCAN": -0.601, "PBEsol": -0.668, "LDA": -1.161, "one-shot HSE06": -0.386, "HSE06": -0.394}], "agreement": {"margin": 0.02, "all methods": {"on_each_member's_sign": {"agree": 8, "disagree": 0}, "on_each_pair's_order": {"agree": 16, "disagree": 4, "too_close_to_tell": 8}}, "r²SCAN against r²SCAN+rVV10": {"on_each_member's_sign": {"agree": 8, "disagree": 0}, "on_each_pair's_order": {"agree": 20, "disagree": 0, "too_close_to_tell": 8}, "mean_difference": 0.029, "mean_absolute_difference_as_percent_of_the_mean_size": 5.6, "mean_absolute_difference_in_changes_between_members_as_percent_of_their_mean_size": 13.6}, "PBEsol against r²SCAN+rVV10": {"on_each_member's_sign": {"agree": 8, "disagree": 0}, "on_each_pair's_order": {"agree": 23, "disagree": 0, "too_close_to_tell": 5}, "mean_difference": -0.0399, "mean_absolute_difference_as_percent_of_the_mean_size": 7.6, "mean_absolute_difference_in_changes_between_members_as_percent_of_their_mean_size": 29.8}, "LDA against r²SCAN+rVV10": {"on_each_member's_sign": {"agree": 8, "disagree": 0}, "on_each_pair's_order": {"agree": 22, "disagree": 0, "too_close_to_tell": 6}, "mean_difference": -0.527, "mean_absolute_difference_as_percent_of_the_mean_size": 100.9, "mean_absolute_difference_in_changes_between_members_as_percent_of_their_mean_size": 57.9}, "one-shot HSE06 against r²SCAN+rVV10": {"on_each_member's_sign": {"agree": 8, "disagree": 0}, "on_each_pair's_order": {"agree": 18, "disagree": 2, "too_close_to_tell": 8}, "mean_difference": 0.23, "mean_absolute_difference_as_percent_of_the_mean_size": 44.1, "mean_absolute_difference_in_changes_between_members_as_percent_of_their_mean_size": 40.6}, "HSE06 against r²SCAN+rVV10": {"on_each_member's_sign": {"agree": 8, "disagree": 0}, "on_each_pair's_order": {"agree": 18, "disagree": 2, "too_close_to_tell": 8}, "mean_difference": 0.221, "mean_absolute_difference_as_percent_of_the_mean_size": 42.4, "mean_absolute_difference_in_changes_between_members_as_percent_of_their_mean_size": 40.4}}}, {"quantity": "the film's energy over the compound's usual crystal, against free H2O at 0 K, in meV per cation", "methods_and_checks": ["Single points, in VASP unless another code is named, on r²SCAN+rVV10 structures that the learned potential PET-MAD searched, at 0 K with static nuclei. One-shot HSE06 is HSE06's energy and levels on r²SCAN+rVV10's orbitals, without self-consistency. r²SCAN+rVV10's adsorption energies of water, with no vibrations, against 10 heats measured on oxides' powders: 39% off on average (our mark is 25%), and 10 are too large in size; the changes between them are 59% off (mark 50%), and 26 of 33 go the right way. This missed our marks. r²SCAN+rVV10's adsorption energies of water and ammonia, with no vibrations, against 6 from thermal desorption off single faces of TiO2 and MgO: 24% off on average (our mark is 25%), and 5 are too large in size; the changes between them are 40% off (mark 50%), and 6 of 6 go the right way. This met our marks. r²SCAN+rVV10's surface energies with water, against 7 measured on powders: 62% off on average (our mark is 25%), and 0 are too large in size; the changes between them are 92% off (mark 50%), and 13 of 17 go the right way. This missed our marks. A search with twice the effort, from another seed, found a lower form, by over 0.02 J/m², in 3 of 34 films with an ending or moved ions that keep their phase. The largest gain was 0.09 J/m², or 8% of their mean surface energy. The records give the forms so found, but a film with no such start may have missed as much."], "members": [{"member": "antipolar orthorhombic (Pbca), (100)", "note": "The bare film that its change counts from is only metastable, 0.36 J/m² over one that has left the phase, in r²SCAN+rVV10. Some of its molecules are on no cation, and its levels depend on how those are turned, so they aren't compared.", "r²SCAN+rVV10": -118.6, "r²SCAN": -93.4, "PBEsol": -110.8, "LDA": -254.6, "one-shot HSE06": -29.5, "HSE06": -31.4}, {"member": "monoclinic (P2₁/c), (001)", "note": "Some of its molecules are on no cation, and its levels depend on how those are turned, so they aren't compared.", "r²SCAN+rVV10": -146.1, "r²SCAN": -131.4, "PBEsol": -153.9, "LDA": -300.8, "one-shot HSE06": -67.3, "HSE06": -69.5}, {"member": "monoclinic (P2₁/c), (010)", "note": "Some of its molecules are on no cation, and its levels depend on how those are turned, so they aren't compared.", "r²SCAN+rVV10": -165.3, "r²SCAN": -158.8, "PBEsol": -171.7, "LDA": -302.6, "one-shot HSE06": -108.8, "HSE06": -111.0}, {"member": "monoclinic (P2₁/c), (100)", "note": "It lies on another cut of the crystal than the one that breaks the fewest bonds, on which it ended higher or left its phase. Like films may lie on either cut, and a difference between them can be mainly due to that. The bare film that its change counts from lies on another cut of the crystal, so that change includes rearranging the film from one cut to the other. Some of its molecules are on no cation, and its levels depend on how those are turned, so they aren't compared.", "r²SCAN+rVV10": -144.4, "r²SCAN": -140.4, "PBEsol": -147.8, "LDA": -276.4, "one-shot HSE06": -89.6, "HSE06": -92.0}, {"member": "polar orthorhombic (Pca2₁), (001)", "note": "It has left its phase, as it was cut, and its middle fits the monoclinic (P2₁/c) crystal. Some of its molecules are on no cation, and its levels depend on how those are turned, so they aren't compared.", "r²SCAN+rVV10": -102.9, "r²SCAN": -91.0, "PBEsol": -112.9, "LDA": -265.3, "one-shot HSE06": -48.8, "HSE06": -51.3}, {"member": "polar orthorhombic (Pca2₁), (010)", "note": "The bare film that its change counts from is only metastable, 0.40 J/m² over one that has left the phase, in r²SCAN+rVV10. Some of its molecules are on no cation, and its levels depend on how those are turned, so they aren't compared.", "r²SCAN+rVV10": -112.5, "r²SCAN": -88.5, "PBEsol": -104.3, "LDA": -245.8, "one-shot HSE06": -24.8, "HSE06": -26.8}, {"member": "polar orthorhombic (Pca2₁), (100)", "note": "The bare film that its change counts from is only metastable, 0.04 J/m² over one that has left the phase, in r²SCAN+rVV10. Some of its molecules are on no cation, and its levels depend on how those are turned, so they aren't compared.", "r²SCAN+rVV10": -102.8, "r²SCAN": -79.8, "PBEsol": -96.9, "LDA": -237.9, "one-shot HSE06": -15.3, "HSE06": -17.3}, {"member": "tetragonal (P4₂/nmc), (001)", "note": "A film that we count as having left this phase is 0.41 J/m² lower in r²SCAN+rVV10. Any faces with which it leaves its phase are passed over, so its faces needn't be those that it has at other thicknesses. The bare film that its change counts from is only metastable, 0.13 J/m² over one that has left the phase, in r²SCAN+rVV10. Some of its molecules are on no cation, and its levels depend on how those are turned, so they aren't compared.", "r²SCAN+rVV10": 8.1, "r²SCAN": 37.0, "PBEsol": -8.4, "LDA": -169.3, "one-shot HSE06": 110.2, "HSE06": 106.5}, {"member": "tetragonal (P4₂/nmc), (110)", "note": "The bare film that its change counts from is only metastable, 0.64 J/m² over one that has left the phase, in r²SCAN+rVV10. Some of its molecules are on no cation, and its levels depend on how those are turned, so they aren't compared.", "r²SCAN+rVV10": -77.3, "r²SCAN": -49.8, "PBEsol": -75.7, "LDA": -232.1, "one-shot HSE06": 20.7, "HSE06": 17.4}], "agreement": {"margin": 3.0, "all methods": {"on_each_member's_sign": {"agree": 7, "disagree": 2}, "on_each_pair's_order": {"agree": 31, "disagree": 3, "too_close_to_tell": 2}}, "r²SCAN against r²SCAN+rVV10": {"on_each_member's_sign": {"agree": 9, "disagree": 0}, "on_each_pair's_order": {"agree": 32, "disagree": 0, "too_close_to_tell": 4}, "mean_difference": 18.4, "mean_absolute_difference_as_percent_of_the_mean_size": 16.9, "mean_absolute_difference_in_changes_between_members_as_percent_of_their_mean_size": 19.9}, "PBEsol against r²SCAN+rVV10": {"on_each_member's_sign": {"agree": 8, "disagree": 1}, "on_each_pair's_order": {"agree": 32, "disagree": 1, "too_close_to_tell": 3}, "mean_difference": -2.29, "mean_absolute_difference_as_percent_of_the_mean_size": 6.9, "mean_absolute_difference_in_changes_between_members_as_percent_of_their_mean_size": 18.8}, "LDA against r²SCAN+rVV10": {"on_each_member's_sign": {"agree": 8, "disagree": 1}, "on_each_pair's_order": {"agree": 31, "disagree": 2, "too_close_to_tell": 3}, "mean_difference": -147.0, "mean_absolute_difference_as_percent_of_the_mean_size": 135.3, "mean_absolute_difference_in_changes_between_members_as_percent_of_their_mean_size": 32.7}, "one-shot HSE06 against r²SCAN+rVV10": {"on_each_member's_sign": {"agree": 8, "disagree": 1}, "on_each_pair's_order": {"agree": 32, "disagree": 2, "too_close_to_tell": 2}, "mean_difference": 78.7, "mean_absolute_difference_as_percent_of_the_mean_size": 72.5, "mean_absolute_difference_in_changes_between_members_as_percent_of_their_mean_size": 39.6}, "HSE06 against r²SCAN+rVV10": {"on_each_member's_sign": {"agree": 8, "disagree": 1}, "on_each_pair's_order": {"agree": 32, "disagree": 2, "too_close_to_tell": 2}, "mean_difference": 76.3, "mean_absolute_difference_as_percent_of_the_mean_size": 70.2, "mean_absolute_difference_in_changes_between_members_as_percent_of_their_mean_size": 38.9}}}, {"quantity": "the energy of the change from the bare film, against free H2O at 0 K, in eV for each (H2O taken up)", "methods_and_checks": ["Single points, in VASP unless another code is named, on r²SCAN+rVV10 structures that the learned potential PET-MAD searched, at 0 K with static nuclei. One-shot HSE06 is HSE06's energy and levels on r²SCAN+rVV10's orbitals, without self-consistency. r²SCAN+rVV10's adsorption energies of water, with no vibrations, against 10 heats measured on oxides' powders: 39% off on average (our mark is 25%), and 10 are too large in size; the changes between them are 59% off (mark 50%), and 26 of 33 go the right way. This missed our marks. r²SCAN+rVV10's adsorption energies of water and ammonia, with no vibrations, against 6 from thermal desorption off single faces of TiO2 and MgO: 24% off on average (our mark is 25%), and 5 are too large in size; the changes between them are 40% off (mark 50%), and 6 of 6 go the right way. This met our marks. r²SCAN+rVV10's surface energies with water, against 7 measured on powders: 62% off on average (our mark is 25%), and 0 are too large in size; the changes between them are 92% off (mark 50%), and 13 of 17 go the right way. This missed our marks. A search with twice the effort, from another seed, found a lower form, by over 0.02 J/m², in 3 of 34 films with an ending or moved ions that keep their phase. The largest gain was 0.09 J/m², or 8% of their mean surface energy. The records give the forms so found, but a film with no such start may have missed as much."], "members": [{"member": "antipolar orthorhombic (Pbca), (100)", "note": "The bare film that its change counts from is only metastable, 0.36 J/m² over one that has left the phase, in r²SCAN+rVV10. Some of its molecules are on no cation, and its levels depend on how those are turned, so they aren't compared.", "r²SCAN+rVV10": -1.513, "r²SCAN": -1.364, "PBEsol": -1.313, "LDA": -1.695, "one-shot HSE06": -1.188, "HSE06": -1.191}, {"member": "monoclinic (P2₁/c), (001)", "note": "Some of its molecules are on no cation, and its levels depend on how those are turned, so they aren't compared.", "r²SCAN+rVV10": -1.358, "r²SCAN": -1.188, "PBEsol": -1.204, "LDA": -1.657, "one-shot HSE06": -0.989, "HSE06": -0.992}, {"member": "monoclinic (P2₁/c), (010)", "note": "Some of its molecules are on no cation, and its levels depend on how those are turned, so they aren't compared.", "r²SCAN+rVV10": -1.263, "r²SCAN": -1.127, "PBEsol": -1.115, "LDA": -1.516, "one-shot HSE06": -0.967, "HSE06": -0.971}, {"member": "monoclinic (P2₁/c), (100)", "note": "It lies on another cut of the crystal than the one that breaks the fewest bonds, on which it ended higher or left its phase. Like films may lie on either cut, and a difference between them can be mainly due to that. The bare film that its change counts from lies on another cut of the crystal, so that change includes rearranging the film from one cut to the other. Some of its molecules are on no cation, and its levels depend on how those are turned, so they aren't compared.", "r²SCAN+rVV10": -1.467, "r²SCAN": -1.329, "PBEsol": -1.264, "LDA": -1.647, "one-shot HSE06": -1.16, "HSE06": -1.163}, {"member": "polar orthorhombic (Pca2₁), (010)", "note": "The bare film that its change counts from is only metastable, 0.40 J/m² over one that has left the phase, in r²SCAN+rVV10. Some of its molecules are on no cation, and its levels depend on how those are turned, so they aren't compared.", "r²SCAN+rVV10": -1.519, "r²SCAN": -1.37, "PBEsol": -1.317, "LDA": -1.697, "one-shot HSE06": -1.195, "HSE06": -1.197}, {"member": "polar orthorhombic (Pca2₁), (100)", "note": "The bare film that its change counts from is only metastable, 0.04 J/m² over one that has left the phase, in r²SCAN+rVV10. Some of its molecules are on no cation, and its levels depend on how those are turned, so they aren't compared.", "r²SCAN+rVV10": -1.277, "r²SCAN": -1.119, "PBEsol": -1.123, "LDA": -1.529, "one-shot HSE06": -0.933, "HSE06": -0.936}, {"member": "tetragonal (P4₂/nmc), (001)", "note": "A film that we count as having left this phase is 0.41 J/m² lower in r²SCAN+rVV10. Any faces with which it leaves its phase are passed over, so its faces needn't be those that it has at other thicknesses. The bare film that its change counts from is only metastable, 0.13 J/m² over one that has left the phase, in r²SCAN+rVV10. Some of its molecules are on no cation, and its levels depend on how those are turned, so they aren't compared.", "r²SCAN+rVV10": -1.081, "r²SCAN": -0.914, "PBEsol": -0.974, "LDA": -1.416, "one-shot HSE06": -0.723, "HSE06": -0.728}, {"member": "tetragonal (P4₂/nmc), (110)", "note": "The bare film that its change counts from is only metastable, 0.64 J/m² over one that has left the phase, in r²SCAN+rVV10. Some of its molecules are on no cation, and its levels depend on how those are turned, so they aren't compared.", "r²SCAN+rVV10": -1.541, "r²SCAN": -1.375, "PBEsol": -1.381, "LDA": -1.828, "one-shot HSE06": -1.2, "HSE06": -1.203}], "agreement": {"margin": 0.03, "all methods": {"on_each_member's_sign": {"agree": 8, "disagree": 0}, "on_each_pair's_order": {"agree": 21, "disagree": 0, "too_close_to_tell": 7}}, "r²SCAN against r²SCAN+rVV10": {"on_each_member's_sign": {"agree": 8, "disagree": 0}, "on_each_pair's_order": {"agree": 24, "disagree": 0, "too_close_to_tell": 4}, "mean_difference": 0.154, "mean_absolute_difference_as_percent_of_the_mean_size": 11.2, "mean_absolute_difference_in_changes_between_members_as_percent_of_their_mean_size": 8.3}, "PBEsol against r²SCAN+rVV10": {"on_each_member's_sign": {"agree": 8, "disagree": 0}, "on_each_pair's_order": {"agree": 24, "disagree": 0, "too_close_to_tell": 4}, "mean_difference": 0.166, "mean_absolute_difference_as_percent_of_the_mean_size": 12.1, "mean_absolute_difference_in_changes_between_members_as_percent_of_their_mean_size": 20.4}, "LDA against r²SCAN+rVV10": {"on_each_member's_sign": {"agree": 8, "disagree": 0}, "on_each_pair's_order": {"agree": 23, "disagree": 0, "too_close_to_tell": 5}, "mean_difference": -0.246, "mean_absolute_difference_as_percent_of_the_mean_size": 17.8, "mean_absolute_difference_in_changes_between_members_as_percent_of_their_mean_size": 37.8}, "one-shot HSE06 against r²SCAN+rVV10": {"on_each_member's_sign": {"agree": 8, "disagree": 0}, "on_each_pair's_order": {"agree": 22, "disagree": 0, "too_close_to_tell": 6}, "mean_difference": 0.333, "mean_absolute_difference_as_percent_of_the_mean_size": 24.2, "mean_absolute_difference_in_changes_between_members_as_percent_of_their_mean_size": 15.8}, "HSE06 against r²SCAN+rVV10": {"on_each_member's_sign": {"agree": 8, "disagree": 0}, "on_each_pair's_order": {"agree": 22, "disagree": 0, "too_close_to_tell": 6}, "mean_difference": 0.33, "mean_absolute_difference_as_percent_of_the_mean_size": 23.9, "mean_absolute_difference_in_changes_between_members_as_percent_of_their_mean_size": 15.7}}}, {"quantity": "the mean surface stress, in N/m", "methods_and_checks": ["Single points, in VASP unless another code is named, on r²SCAN+rVV10 structures that the learned potential PET-MAD searched, at 0 K with static nuclei. One-shot HSE06 is HSE06's energy and levels on r²SCAN+rVV10's orbitals, without self-consistency. It hasn't been checked against measurements. A search with twice the effort, from another seed, found a lower form, by over 0.02 J/m², in 3 of 34 films with an ending or moved ions that keep their phase. The largest gain was 0.09 J/m², or 8% of their mean surface energy. The records give the forms so found, but a film with no such start may have missed as much."], "members": [{"member": "antipolar orthorhombic (Pbca), (100)", "note": "The bare film that its change counts from is only metastable, 0.36 J/m² over one that has left the phase, in r²SCAN+rVV10. Some of its molecules are on no cation, and its levels depend on how those are turned, so they aren't compared.", "r²SCAN+rVV10": -1.4}, {"member": "monoclinic (P2₁/c), (001)", "note": "Some of its molecules are on no cation, and its levels depend on how those are turned, so they aren't compared.", "r²SCAN+rVV10": -1.66}, {"member": "monoclinic (P2₁/c), (010)", "note": "Some of its molecules are on no cation, and its levels depend on how those are turned, so they aren't compared.", "r²SCAN+rVV10": -1.16}, {"member": "monoclinic (P2₁/c), (100)", "note": "It lies on another cut of the crystal than the one that breaks the fewest bonds, on which it ended higher or left its phase. Like films may lie on either cut, and a difference between them can be mainly due to that. The bare film that its change counts from lies on another cut of the crystal, so that change includes rearranging the film from one cut to the other. Some of its molecules are on no cation, and its levels depend on how those are turned, so they aren't compared.", "r²SCAN+rVV10": -1.1}, {"member": "polar orthorhombic (Pca2₁), (001)", "note": "It has left its phase, as it was cut, and its middle fits the monoclinic (P2₁/c) crystal. Some of its molecules are on no cation, and its levels depend on how those are turned, so they aren't compared."}, {"member": "polar orthorhombic (Pca2₁), (010)", "note": "The bare film that its change counts from is only metastable, 0.40 J/m² over one that has left the phase, in r²SCAN+rVV10. Some of its molecules are on no cation, and its levels depend on how those are turned, so they aren't compared.", "r²SCAN+rVV10": -1.11}, {"member": "polar orthorhombic (Pca2₁), (100)", "note": "The bare film that its change counts from is only metastable, 0.04 J/m² over one that has left the phase, in r²SCAN+rVV10. Some of its molecules are on no cation, and its levels depend on how those are turned, so they aren't compared.", "r²SCAN+rVV10": -0.96}, {"member": "tetragonal (P4₂/nmc), (001)", "note": "A film that we count as having left this phase is 0.41 J/m² lower in r²SCAN+rVV10. Any faces with which it leaves its phase are passed over, so its faces needn't be those that it has at other thicknesses. The bare film that its change counts from is only metastable, 0.13 J/m² over one that has left the phase, in r²SCAN+rVV10. Some of its molecules are on no cation, and its levels depend on how those are turned, so they aren't compared.", "r²SCAN+rVV10": -0.62}, {"member": "tetragonal (P4₂/nmc), (110)", "note": "The bare film that its change counts from is only metastable, 0.64 J/m² over one that has left the phase, in r²SCAN+rVV10. Some of its molecules are on no cation, and its levels depend on how those are turned, so they aren't compared.", "r²SCAN+rVV10": -0.28}]}, {"quantity": "the polar shift in the film's middle, as a percentage of the crystal's", "methods_and_checks": ["Single points, in VASP unless another code is named, on r²SCAN+rVV10 structures that the learned potential PET-MAD searched, at 0 K with static nuclei. One-shot HSE06 is HSE06's energy and levels on r²SCAN+rVV10's orbitals, without self-consistency. It hasn't been checked against measurements. A search with twice the effort, from another seed, found a lower form, by over 0.02 J/m², in 3 of 34 films with an ending or moved ions that keep their phase. The largest gain was 0.09 J/m², or 8% of their mean surface energy. The records give the forms so found, but a film with no such start may have missed as much. With hydrogen on the faces, the levels depend on which of several nearly tied arrangements is lowest. In 33 of our first 94 watered films with several forms, those within 0.1 eV of each other differed by over 0.5 eV in the vacuum's step, and by up to 1.9 eV, or 30% of an ionisation energy."], "members": [{"member": "polar orthorhombic (Pca2₁), (001)", "note": "It has left its phase, as it was cut, and its middle fits the monoclinic (P2₁/c) crystal. Some of its molecules are on no cation, and its levels depend on how those are turned, so they aren't compared."}, {"member": "polar orthorhombic (Pca2₁), (010)", "note": "The bare film that its change counts from is only metastable, 0.40 J/m² over one that has left the phase, in r²SCAN+rVV10. Some of its molecules are on no cation, and its levels depend on how those are turned, so they aren't compared.", "r²SCAN+rVV10": 105.0}, {"member": "polar orthorhombic (Pca2₁), (100)", "note": "The bare film that its change counts from is only metastable, 0.04 J/m² over one that has left the phase, in r²SCAN+rVV10. Some of its molecules are on no cation, and its levels depend on how those are turned, so they aren't compared.", "r²SCAN+rVV10": 100.0}]}]}